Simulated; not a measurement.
{"formula": "Ca4P6N12S", "space_group": "I-43m", "property": "Seebeck coefficient against doping and temperature", "of": {"carriers": "electrons"}, "method": {"name": "Boltzmann equation at a constant relaxation time, on r²SCAN's bands with spin–orbit coupling", "program": "The DFT code and BoltzTraP2 26.3.1", "known_error": "In our only tests with gaps over 1 eV in r²SCAN, on three oxides and TiCoSb, whose gaps reach 2.2 eV, it fell short of all 14 measured coefficients, typically by a third."}, "notes": ["BoltzTraP2 interpolated the bands from 35 k-points that symmetry leaves distinct, and misses further points near the edges by about 2 meV.", "Each mass is that of one parabolic band with as many electrons and the same conductivity or Seebeck coefficient.", "While one sign of carrier conducts, the coefficient depends on how the relaxation time changes with energy, and not on its length. The second set of values has scattering in proportion to the density of states, which in doped crystals missed measurements by more, nearly always falling short, and sometimes had the wrong sign.", "Doping only moves the Fermi level in the static crystal's bands, which is crude at 10²¹ per cm³. Phonon drag and polarons are left out, and whether the crystal can be so doped or so heated isn't calculated.", "The remaining notes are on the crystal's structure and ground state.", "The gap in r²SCAN is typically 20 to 30% too narrow, by our tests."], "values": {"net_doping_per_cm3": [1e+18, 1e+19, 1e+20, 1e+21], "seebeck_coefficient_microvolt_per_K": {"300 K": [-414, -222, -76, -48], "600 K": [-513, -318, -148, -88], "900 K": [-606, -410, -231, -125]}, "seebeck_coefficient_with_scattering_by_density_of_states_microvolt_per_K": {"300 K": [-363, -177, -49, 105], "600 K": [-455, -260, -89, 63], "900 K": [-526, -329, -144, 12]}, "conductivity_over_relaxation_time_1e18_per_ohm_m_s": {"300 K": [0.051, 0.51, 4.8, 20], "600 K": [0.046, 0.45, 4.1, 17], "900 K": [0.031, 0.31, 2.7, 14]}, "fermi_level_above_the_conduction_band_bottom_eV": {"300 K": [-0.06, 0.01, 0.14, 0.36], "600 K": [-0.18, -0.05, 0.1, 0.31], "900 K": [-0.35, -0.17, 0.03, 0.25]}, "conductivity_mass_in_electron_masses": {"300 K": [0.55, 0.56, 0.59, 1.4], "600 K": [0.61, 0.62, 0.69, 1.6], "900 K": [0.91, 0.92, 1.0, 2.0]}, "seebeck_mass_in_electron_masses": {"300 K": [0.54, 0.54, 0.57, 1.6], "600 K": [0.58, 0.59, 0.64, 1.5], "900 K": [0.8, 0.81, 0.9, 1.6]}, "highest_power_factor_over_relaxation_time_1e10_W_per_m_K2_s": {"300 K": 4.7, "600 K": 13, "900 K": 22}, "doping_at_that_power_factor_per_cm3": {"300 K": 1e+21, "600 K": 1e+21, "900 K": 1e+21}, "seebeck_coefficient_at_that_power_factor_microvolt_per_K": {"300 K": -48, "600 K": -88, "900 K": -125}, "with_a_coefficient_of_at_least_100_microvolt_per_K": {"highest_power_factor_over_relaxation_time_1e10_W_per_m_K2_s": {"300 K": 3.0, "600 K": 9.7}, "doping_at_that_power_factor_per_cm3": {"300 K": 4e+19, "600 K": 3e+20}, "seebeck_coefficient_at_that_power_factor_microvolt_per_K": {"300 K": -128, "600 K": -100}}, "gap_of_these_bands_eV": 4.71}, "structure": {"cell": {"a": 8.662}, "sites": [["Ca", "8c", 0.1802, 0.1802, 0.1802], ["P", "12d", 0.25, 0.5, 0], ["N", "24g", 0.1503, 0.1503, 0.4497], ["S", "2a", 0, 0, 0]], "relaxed_in": "r²SCAN", "starting_structure": "a guess, made by putting other elements into another crystal's structure, and relaxing or resizing it with learned potentials"}, "ground_state": {"method": "r²SCAN", "program": "dft", "energy_above_hull_meV_per_atom": 1, "magnetic_order": "none"}, "notes_on_the_results": {"notes": ["The bands have a gap of 4.71 eV, against a gap of 4.71 eV without spin–orbit coupling.", "Within 0.3 eV of their bottom, the conduction bands have minima at Γ (one valley).", "The highest power factor is sought among the dopings of 10¹⁷ to 10²¹ per cm³ that give the coefficient the carriers' own sign, and leave the Fermi level within 0.5 eV of the gap. At 300, 600 and 900 K it is still rising at one of those limits. At 300 and 600 K its coefficient is under 100 μV/K in size, so the carriers' own conduction of heat would leave a poor thermoelectric."]}, "run_times": {"this_property": ["r²SCAN+SOC single point with band energies, 3 runs (23 atoms, 3×3×3 k-mesh): from 12 s (bands at 8 k-points) to 44 s (bands at 49 k-points) on 16 vCPUs (AMD EPYC), summing to 72 s.", "BoltzTraP2, band interpolation and Boltzmann transport (23 atoms, 32 bands, 35 irreducible k-points): 7 s on 4 vCPUs (Intel Xeon).", "BoltzTraP2, band interpolation and search for valleys (23 atoms, 32 bands, 35 irreducible k-points): 2 s on 4 vCPUs (Intel Xeon).", "Together these used 20 vCPU-minutes."]}}